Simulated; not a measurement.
{"formula": "AgS2O7", "space_group": "P-1", "property": "magnetic ordering temperature, exchange couplings and magnons", "method": {"name": "r²SCAN fit to collinear orders' energies, with a classical Monte Carlo", "program": "The DFT code and UppASD 6.0.2", "known_error": "Our tests had too few crystals with such spins to give its error."}, "notes": ["These values belong to the calculated collinear order, which may well not be the real one, and another order would have others.", "The couplings are from the energies of collinear orders, with the relaxed crystal held. 23 runs were made, in cells of up to 40 atoms. The k-meshes have 36 to 72 points.", "The model leaves out anisotropy, which can hold a collinear order against a small gain.", "The Curie–Weiss temperature is much rougher than an ordering temperature, and can have the wrong sign where couplings compete.", "A coupling's neighbours are the number of such pairs that an atom of its first site has, on average.", "With the same couplings, quantum spins S would have mean-field and Curie–Weiss temperatures (S + 1)/S times as large as these classical ones.", "An element's sites are numbered as they come in the structure.", "The remaining notes are on the crystal's structure and ground state.", "r²SCAN can choose the wrong magnetic order, or give one to a crystal that really has none."], "caution": "The crystal's structure or ground state is in some doubt; see the notes after the results.", "structure": {"cell": {"a": 5.218, "b": 6.884, "c": 8.715, "alpha": 90.74, "beta": 94.06, "gamma": 102.46}, "sites": [["Ag", "1a", 0, 0, 0], ["Ag", "1h", 0.5, 0.5, 0.5], ["S", "2i", 0.0433, 0.6344, 0.2548], ["S", "2i", 0.3224, 0.7462, 0.7933], ["O", "2i", 0.086, 0.2981, 0.6223], ["O", "2i", 0.1303, 0.8726, 0.8017], ["O", "2i", 0.1375, 0.779, 0.1398], ["O", "2i", 0.1796, 0.5267, 0.8507], ["O", "2i", 0.2483, 0.5256, 0.2978], ["O", "2i", 0.3626, 0.7233, 0.6301], ["O", "2i", 0.451, 0.2048, 0.1009]], "relaxed_in": "r²SCAN", "starting_structure": "a guess, made by putting other elements into another crystal's structure, and relaxing or resizing it with learned potentials"}, "values": {"curie_temperature_K": null, "mean_field_temperature_K": null, "curie_weiss_temperature_K": -224, "model_keeps_the_order": false, "magnon_bandwidth_meV": null, "mean_spins_with_what_they_induce_μB": {"Ag1": 0.9, "Ag2": 0.9}, "chief_couplings": [{"pair": "Ag1–Ag2", "distance_Å": 6.35, "neighbours": 2, "spins": "opposed", "J_meV": -6.1}, {"pair": "Ag1–Ag2", "distance_Å": 6.54, "neighbours": 2, "spins": "opposed", "J_meV": -23.1}, {"pair": "Ag2–Ag2", "distance_Å": 7.69, "neighbours": 2, "spins": "parallel", "J_meV": -4.1}, {"pair": "Ag2–Ag2", "distance_Å": 8.72, "neighbours": 2, "spins": "parallel", "J_meV": 4.5}]}, "ground_state": {"method": "r²SCAN", "program": "dft", "energy_above_hull_meV_per_atom": 0, "magnetic_order": "ferrimagnetic"}, "notes_on_the_results": {"notes": ["They are fitted to E = −Σ J e·e over pairs of unit vectors, so a positive J favours parallel spins. There are 12 couplings, out to 8.7 Å, which take in those of longer bonds. Of the couplings, 8 are too small to tell from none, and taken as none. The fit misses the energies by 1.2 meV per spin, where those energies span 60 meV per spin. With only 7 of the couplings it misses by 1.7, so the others may be standing in for something else, and the results are rough. Divalent silver is like divalent copper, for which KCuF₃ came out over four times too warm, and it has hardly been tested here.", "All of one atom's couplings add up to: Ag1 +58.3, Ag2 +59.2 meV. In such a sum each counts as positive where it favours this order. In the model, parallel spins lie 58 meV per spin above this order, with the structure held.", "Cooled in UppASD, the model ends in a spiral or canted state, 4.0 meV per spin below this order. That gain is 12.1% of the cooled state's energy. In that state the Ag2–Ag2 pairs at 7.69 Å that are parallel in this order have a mean cosine of −1.00.", "In a classical Monte Carlo (UppASD) the cooled state orders at 155 K, against 261 K in mean field. Since that state isn't the collinear order that was calculated, neither of its temperatures is given as a value.", "The remaining notes are on the crystal's structure and ground state.", "Its opposed Ag moments are equal, as in an antiferromagnet, and it counts as ferrimagnetic only because no symmetry relates their sites.", "Without a U, the gap in r²SCAN of a compound with moments on an open d shell can be several times too narrow."]}, "run_times": {"this_property": ["r²SCAN single point, 23 runs (spin-polarised): from 14 s (20 atoms, 72 k-points) to 45 s (40 atoms, 45 k-points) on 16 vCPUs (AMD EPYC), summing to 10 min.", "UppASD, classical Heisenberg Monte Carlo temperature scan with the model's ground state (2 spins and 6 couplings per cell, supercells of some thousands of spins): 30 s on 16 vCPUs (AMD EPYC).", "Together these used 2.8 vCPU-hours."]}}